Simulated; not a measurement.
{"formula": "LaInS3", "space_group": "P2_1/m", "property": "Bader charges", "method": {"name": "r²SCAN, with Bader's analysis of the density", "program": "our DFT code", "known_error": "In our tests on over 100 crystals, our DFT code's and VASP's mean charges of an element differed by 0.01 e in the median, and by about 0.3 e at most, in perchlorates, where our DFT code's match a calculation with all the electrons."}, "notes": ["Sites are numbered by element in the order of the structure's list, and are given only where an element's atoms differ by 0.05 e or more.", "A Bader charge is not an oxidation state: in a salt it's usually smaller, and in an alloy it also counts how the atoms share the space.", "Our own script averages the atoms' charges, and gives any maximum of the density on a bond between two like atoms of a non-metal or metalloid to those atoms.", "The remaining notes are on the crystal's structure and ground state.", "The gap in r²SCAN is typically 20 to 30% too narrow, by our tests."], "structure": {"cell": {"a": 7.648, "b": 4.003, "c": 7.898, "beta": 97.38}, "sites": [["La", "2e", 0.1285, 0.25, 0.2785], ["In", "2e", 0.6527, 0.25, 0.1601], ["S", "2e", 0.1227, 0.25, 0.8929], ["S", "2e", 0.5843, 0.25, 0.8311], ["S", "2e", 0.7988, 0.25, 0.4629]], "relaxed_in": "r²SCAN", "starting_structure": "a calculated one from the Alexandria database"}, "values": {"mean_charges_e": {"La": 1.93, "In": 1.44, "S": -1.13}, "charges_of_unlike_sites_e": {"S1": -1.15, "S2": -1.08, "S3": -1.15}, "mean_basin_volumes_Å3": {"La": 20.8, "In": 15.5, "S": 27.8}}, "ground_state": {"method": "r²SCAN", "program": "our DFT code", "energy_above_hull_meV_per_atom": 45, "magnetic_order": "none"}, "notes_on_the_results": {"notes": ["The remaining notes are on the crystal's structure and ground state.", "Another structure of this formula, one from OQMD in space group Pnma, lies 25 meV per atom below the crystal."]}, "run_times": {"this_property": ["Our DFT code, r²SCAN single point with Bader charges (10 atoms, 168 k-points): 27 s on 4 vCPUs (AMD EPYC)."]}}